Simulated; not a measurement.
{"formula": "NdPt2", "space_group": "Fd-3m", "property": "relaxed structure and ground state", "method": {"name": "PBEsol", "program": "our DFT code", "in_general": "The crystal is relaxed with density functional theory in our DFT code, a plane-wave PAW code, using PBEsol, a GGA functional, with spin. DFT starts from a learned potential's guess (PET-MAD or PET-OMat) where that lies near the starting structure, and from the starting structure too where the guess goes far. A few collinear magnetic orders are tried wherever a moment survives, and the relaxation keeps the starting symmetry unless such an order lowers it. All this is at 0 K, for perfectly ordered crystals, without zero-point energy, spin–orbit coupling, a Hubbard U or long-range dispersion forces.", "caveats": ["Holding 4f in the core can leave false steps in formation energy against La and Lu, which keep it in the valence. We haven't measured them in PBEsol. A frozen 4f shell overstates the lanthanides' contraction. In our r²SCAN tests against measured cells, insulators' volumes were typically 2% too large with Pr or Nd and 1 to 2% too small with Dy to Tm, against 0.5% too large with Y, La or Lu.", "Our PAW files hold the 4f electrons of Nd in the core, as those of a trivalent ion, so its 4f moments and levels are left out unless a method treats that shell by name."]}, "notes": ["Nd is calculated as trivalent, with its 4f electrons held in the core, so their moment and levels are left out. Its PAW file is pslibrary's, regenerated by Quantum ESPRESSO 7.5's atomic code with an added f projector that was set by agreement with VASP.", "Holding 4f in the core can leave false steps in formation energy against La and Lu, which keep it in the valence. We haven't measured them in PBEsol. A frozen 4f shell overstates the lanthanides' contraction. In our r²SCAN tests against measured cells, insulators' volumes were typically 2% too large with Pr or Nd and 1 to 2% too small with Dy to Tm, against 0.5% too large with Y, La or Lu."], "structure": {"origin_choice": 2, "cell": {"a": 7.697}, "sites": [["Nd", "8a", 0.125, 0.125, 0.125], ["Pt", "16d", 0.5, 0.5, 0.5]], "relaxed_in": "PBEsol", "starting_structure": "a measured one from the Crystallography Open Database", "before_relaxation": {"space_group": "Fd-3m", "origin_choice": 2, "cell": {"a": 7.694}, "sites": [["Nd", "8a", 0.125, 0.125, 0.125], ["Pt", "16d", 0.5, 0.5, 0.5]]}}, "values": {"volume_Å3_per_atom": 19.0, "density_g_per_cm3": 15.57, "formation_energy_eV_per_atom": -1.042, "band_gap_eV": 0.0, "magnetic_order_without_4f_moments": "none"}, "measured": ["Measured at an unlisted temperature: a = 7.694 Å (Compton and Matthias, Acta Crystallographica 12, 651, 1959; COD 2310887). The relaxed volume is 0.1% larger."], "notes_on_the_results": {"notes": ["Relaxed NdPt₂: space group Fd-3m, 6 atoms in the primitive cell, 19.00 Å³ per atom, 15.57 g/cm³", "Neighbours: Nd has 12 Pt at 3.19 Å and 4 Nd at 3.33 Å. Pt has 6 Pt at 2.72 Å and 6 Nd at 3.19 Å [icosahedron].", "Formation energy: −1.042 eV per atom, from double hcp Nd (space group P6_3/mmc) and fcc Pt (space group Fm-3m).", "Magnetism: no moments. No lower state came from starting with parallel spins. Nd's 4f moment is left out, since its 4f electrons are held in the core.", "Band gap (PBEsol): none, so it is a metal. The density of states at the Fermi level, averaged over about 0.1 eV, is 0.31 per eV per atom."]}, "run_times": {"this_calculation": ["The learned potential PET-OMat, first guess at the structure, which DFT may not use (6 atoms): 8 s on 4 vCPUs (Intel Xeon).", "Our DFT code, PBEsol single point, 5 runs (6 atoms): from 2 s (7×7×7 k-mesh, light settings) to 5 s (7×7×7 k-mesh, spin-polarised, light settings) on 4 vCPUs (AMD EPYC), summing to 17 s.", "Our DFT code, PBEsol relaxation (6 atoms, 7×7×7 k-mesh, 5 steps): 8 s on 4 vCPUs (AMD EPYC).", "Our DFT code, PBEsol single point with band energies (6 atoms, 7×7×7 k-mesh, bands at 72 k-points): 5 s on 4 vCPUs (AMD EPYC).", "Together these used 2.5 vCPU-minutes."]}}